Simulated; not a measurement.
{"formula": "Lu", "space_group": "P6_3/mmc", "property": "the elastic constants, and the bulk, shear and Young's moduli", "method": {"name": "small strains, starting from the crystal as relaxed in PBE+D3", "program": "our DFT code", "run_in": "PBE+D3", "as_run": ["Our DFT code strained the relaxed crystal, in PBE+D3."], "in_general": "The cell is strained slightly along each independent direction, its atoms are relaxed, and the elastic constants are read from the stresses, in the ground state's own method and magnetic order. The moduli are Hill's means for a dense polycrystal at 0 K. They say how a perfect crystal gives at first, and nothing of when it yields or breaks. Our DFT code, VASP or ABINIT gives the forces and stresses, and our own scripts fit the constants to them. Outside our DFT code they also relax the atoms, and they correct VASP's stress for its cutoff."}, "notes": ["Our DFT code strained the relaxed crystal, in PBE+D3."], "values": {"bulk_modulus_in_GPa": 50, "shear_modulus_in_GPa": 35, "Young's_modulus_in_GPa": 86}, "structure": {"cell": {"a": 3.457, "c": 5.377}, "sites": [["Lu", "2c", "1/3", "2/3", 0.25]], "relaxed_in": "PBE+D3", "starting_structure": "a measured one from the Crystallography Open Database"}, "notes_on_the_results": {"notes": ["Elastic constants in GPa (atoms relaxed under strains of about 2%, x along a and y in the plane of a and b): C₁₁ = 98.7, C₁₂ = 29.4, C₁₃ = 22.3, C₃₃ = 102, C₄₄ = 33.9.", "A polycrystal, by Hill's mean: bulk modulus 49.7 GPa, shear modulus 35.4 GPa, Young's modulus 85.9 GPa, Poisson's ratio 0.21."]}, "run_times": {"this_calculation": ["Our DFT code, PBE+D3 relaxation in a fixed cell for the elastic constants, 2 runs (2 atoms, 8,640 k-points, 1 step): 7 to 8 s each on 4 vCPUs (AMD EPYC).", "Our DFT code, PBE+D3 relaxation in a fixed cell for the elastic constants, 2 runs (2 atoms, 8,640 k-points, 3 steps): 23 to 24 s each on 16 vCPUs (AMD EPYC).", "Together these used 14 vCPU-minutes."]}}